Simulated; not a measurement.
{"formula": "HgZnO2", "space_group": "Pna2_1", "property": "lattice thermal conductivity", "of": {"temperature_K": 600}, "method": {"name": "the phonons' Boltzmann equation with three-phonon, four-phonon and isotope scattering, and wave-like tunnelling between branches, on forces from r²SCAN", "program": "The DFT code, phono3py 4.13 and FourPhonon 1.3, with our own scripts for the force constants", "known_error": "In our tests near 300 K, some in PBEsol, crystals that were too anharmonic for this method or had imaginary modes came out at 0.3 to 4 times the measured value."}, "notes": ["The crystal is taken as perfectly ordered, and any mixing of its elements on one kind of site, as in a solid solution, would usually lower the conductivity, and greatly if their masses differ widely.", "An element's sites are numbered in the order in which the structure lists them.", "Wavevectors q are in the reciprocal axes of the conventional cell.", "The values leave out spin–orbit coupling.", "The remaining notes are on the crystal's structure and ground state.", "The gap of an oxide of Zn, Cd, In or tetravalent Sn in r²SCAN is often half the real one."], "caution": "Some of these results are doubtful; see the notes after them.", "values": {"conductivity_W_per_m_K": null}, "structure": {"cell": {"a": 5.947, "b": 7.031, "c": 6.069}, "sites": [["Hg", "4a", 0.0263, 0.1271, 0], ["Zn", "4a", 0.065, 0.3777, 0.4041], ["O", "4a", 0.017, 0.4057, 0.0816], ["O", "4a", 0.1072, 0.8523, 0.9519]], "relaxed_in": "r²SCAN", "starting_structure": "a calculated one from the Alexandria database"}, "ground_state": {"method": "r²SCAN", "program": "dft", "energy_above_hull_meV_per_atom": 87, "magnetic_order": "none"}, "notes_on_the_results": {"notes": ["The conductivity isn't settled, since at 600 K the calculated widths of its phonons are on average 22.3% of their frequencies, counting none as over 100%, and we trust this perturbation theory only up to 8%. Without four-phonon scattering, whose calculated rates are unsure once they are so high, the mean width would be 8.5%. The fitted force constants give no imaginary phonon.", "The solution itself came to 0.64 W/(m K), as a mean over directions. That and the figures below may be far off, and count as no values. In our tests, crystals that were too anharmonic mostly came out at 0.4 to 0.9 times their measured conductivities, but CuI at 4 times. The force constants were fitted to the forces in 86 randomly displaced supercells, with Born charges found by perturbation theory with r²SCAN.", "By direction, the solution came to 0.46 W/(m K) along a, 0.99 along b and 0.47 along c.", "The heat capacity is 2.48 MJ/(m³ K). In displacements as large as classical thermal motion's, the cubic forces are 29% of the harmonic ones. The strongest bonds set that figure, which says little of a loosely held atom. Over all the modes, most of which carry little heat, the phonons' widths are on average 22.3% of their frequencies, and would be 8.5% without four-phonon scattering. Four-phonon collisions make 58% of the scattering of those that carry the heat.", "Half of the heat is carried by phonons below 44 cm⁻¹, and nine tenths below 259, in a spectrum that reaches 691 and whose widest gap runs from 269 to 432. Half is carried by free paths of over 0.87 nm, in modes that hold 3.1% of the heat capacity. Half is carried by phonons that are faster than 1.4 km/s, and half by those that live longer than 0.69 ps. These medians follow whichever modes still carry the heat, so more scattering can raise them. Those figures are of the mean over directions. In the worst one, half of the heat is carried by modes that hold 1.4% of the heat capacity, and the carriers' velocities have a median component that way of 0.94 km/s, and their lifetimes a median of 0.82 ps. In the best, those are 2.1%, 1.4 km/s and 0.62 ps.", "By frequency, in steps of 50 cm⁻¹ from zero, the shares of the heat are 60, 15, 5, 4, 5, 1, 0, 0, 1 and 4%, with 5% above 500. By branch, counted from the lowest at each wavevector, the first 6 carry 18, 20, 5, 5, 5 and 8%, and the other 42 together 38%.", "These are the 8 modes with the largest shares of the heat on this mesh of 441 wavevectors, each with its number of equivalent wavevectors, its frequency, speed and lifetime, and their joint share: branch 2 at q = (0, 0, 1/7), ×2, 13 cm⁻¹, 1.6 km/s, 14 ps, 3.1%; branch 2 at q = (0, 1/7, 0), ×2, 13 cm⁻¹, 1.9 km/s, 9.9 ps, 2.3%; branch 1 at q = (1/9, 0, 0), ×2, 5 cm⁻¹, 1.1 km/s, 24 ps, 1.9%; branch 6 at q = (0, 1/7, 1/7), ×4, 44 cm⁻¹, 3.3 km/s, 1.2 ps, 1.8%; branch 6 at q = (1/9, 1/7, 1/7), ×8, 45 cm⁻¹, 2.9 km/s, 0.99 ps, 1.8%; branch 2 at q = (0, 1/7, 1/7), ×4, 13 cm⁻¹, 1.6 km/s, 5.3 ps, 1.6%; branch 4 at q = (0, 1/7, 0), ×2, 36 cm⁻¹, 3.9 km/s, 1.2 ps, 1.3%; branch 2 at q = (1/9, 1/7, 1/7), ×8, 19 cm⁻¹, 1.7 km/s, 1.9 ps, 1.2%. The modes nearest Γ also stand for the longer waves that the mesh misses, so their shares, and those of the lowest frequencies, depend on the mesh. The four-phonon rates are sampled at random, so the lifetime and share of a mode that is scattered mostly that way can be far off.", "It would be 55% higher without four-phonon scattering, the same with one isotope of each element, and the same by relaxation times, which treat every collision as resisting the flow. Tunnelling between modes gives 69% of it, or 0.44 W/(m K), which is left out of the shares of the heat above. Our own correction for the longest sound waves, which phono3py's mesh samples poorly, gives 3% of the conductivity. In grains of 100 nm, whose walls scatter every phonon, it is 0.63 W/(m K), or 98% as much. That includes 0.44 W/(m K) of tunnelling, which was calculated again with the walls' scattering added to the modes' widths. Of the heat in those grains, tunnelling aside, half is carried below 44 cm⁻¹ and nine tenths below 437, and the lowest three branches carry 43%. With tunnelling, the conductivity within such a grain is 0.46 W/(m K) along a, 0.98 along b and 0.46 along c. Tunnelling isn't calculated again for the mean values without four-phonon scattering and with one isotope of each element, but is held at 0.44 W/(m K).", "By the fitted force constants, the lowest optical mode at Γ is 18 cm⁻¹, with 56% of its kinetic energy on Hg, 28% on O (20% on O2) and 16% on Zn; and the lowest mode of the waves that double the cell, at q = (1/2, 0, 0), is 23 cm⁻¹, moving the atoms mostly along c, with 71% of its kinetic energy on Hg and 20% on Zn. Under 40 cm⁻¹ the fit can be off by tens of cm⁻¹, and can hide a weak instability. A mode can be low because its atoms are heavy, so these shares needn't show which atom is held most loosely.", "At 600 K its phonons are strongly damped. Heat then also shifts their frequencies, which is left out, and can change the value by a third or more.", "In its harmonic spectrum, by frozen waves, a mode at Γ or on the zone's boundary is too soft, beside the calculation's noise, to be sure of its frequency or that it's real.", "The remaining notes are on the crystal's structure and ground state.", "Another structure of this formula, one built by analogy with a form of HgCdO₂, in space group R-3m, lies 29 meV per atom below the crystal."]}, "run_times": {"this_property": ["Drawing of randomly displaced supercells: 2 s on 4 vCPUs (AMD EPYC).", "r²SCAN single point, 90 runs: from 5 s (48 atoms, 2×2×2 k-mesh) to 69 s (80 atoms, 18 k-points) on 16 vCPUs, summing to 22 min.", "r²SCAN DFPT permittivity and Born charges with their ground state (16 atoms, 72 k-points, further k-points of its own for the field's response): 75 s on 16 vCPUs (Intel Xeon).", "phono3py and FourPhonon, phonon Boltzmann transport with three-phonon scattering and randomly sampled four-phonon processes, after a fit of force constants to given forces (16 atoms, 441 three-phonon q-points): 2.9 min on 16 vCPUs (Intel Xeon).", "Together these used 7.0 vCPU-hours."]}}